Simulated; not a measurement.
{"series": "A molecule breaks one of a surface atom's bonds (the etchant: HF; the surface: β-Si₃N₄(0001) with 6.0 NH₂ and 6.0 NH per nm²; the site: 1; the bond: to *N (a back bond); the atom's end groups: F₂; the atom's bonds to the solid: 2; the earlier steps: 1 × HF; the reacting element: Sn)", "what_changes": "the proton's relay", "about": "These values are gathered from the members' own records, and the series may have further members that aren't given here. A pair of members is compared in the methods that have both. The methods disagree on it if two put it in opposite orders, each by more than any stated margin, and it's otherwise too close to tell if one is within that margin. Signs are counted likewise. A percentage is null where the mean size is within the margin. Agreement between methods doesn't show that they're right.", "quantities": [{"quantity": "the barrier from the lowest earlier minimum on the surface to the saddle, in eV", "methods_and_checks": ["Plane-wave PAW DFT on slabs in VASP 6.6.1, with no zero-point terms. A learned potential proposed the structures, r²SCAN+rVV10 converged them, and any other method is a single point on those. Where 17 saddles from the same search were set against experiments, mostly for small molecules on silicon and metals, r²SCAN+rVV10's energy from the gas was off by 0.38 eV on average (70% of their mean size), and too low in 16. Against seven measured activation energies of eliminations from silanes, halodisilanes and germanes in the gas, r²SCAN+rVV10 with zero-point terms was off by 0.18 eV on average (8%), and missed our mark on the changes between like reactions (0.28 eV off, or about 100% of their mean size). On those molecules ωB97M-V (7%) and CCSD(T) (5%) met our marks. The highest step of one atom's removal didn't predict the measured activation energies of eight whole etches of Si and SiO₂, and missed our mark. Three of those, all by halogens or their atoms, had a stage for which no path to a stable product was found, and the other five were off by 0.8 eV on average (about 80%). These checks, and any counts of repeated searches, are from calculations in our DFT code, another code. The quickest 26 of 28 steps that were searched afresh in both codes had the same sort of outcome, though in one a search found only a part of the path. Their r²SCAN+rVV10 barriers and other energies differed by a mean 0.018 eV (under 2%), and by at most 0.05 eV but for two reaction energies (0.13 and 0.28 eV), whose searches probably found different products. The other 2 weren't compared. RPBE has no dispersion term, so can put a state that dispersion binds, as it does a large adsorbed molecule, far too high. The methods' agreement is therefore also counted without it."], "members": [{"member": "H₂O", "note": "Its own record lists a doubt. The bond may stay as a dative one, so this is an addition across it. In its adsorbed complex a proton is shared or has passed to a base.", "r²SCAN+rVV10": 0.62, "HSE06-D3(BJ)": 0.78, "rev-vdW-DF2": 0.75, "RPBE": 0.95}, {"member": "none", "note": "Its own record lists a doubt. The bond may stay as a dative one, so this is an addition across it.", "r²SCAN+rVV10": 0.42, "HSE06-D3(BJ)": 0.5, "rev-vdW-DF2": 0.47, "RPBE": 0.55}], "agreement": {"margin": 0.03, "all methods but RPBE": {"on_each_member's_sign": {"agree": 2, "disagree": 0}, "on_each_pair's_order": {"agree": 1, "disagree": 0}}, "all methods": {"on_each_member's_sign": {"agree": 2, "disagree": 0}, "on_each_pair's_order": {"agree": 1, "disagree": 0}}, "HSE06-D3(BJ) against r²SCAN+rVV10": {"on_each_member's_sign": {"agree": 2, "disagree": 0}, "on_each_pair's_order": {"agree": 1, "disagree": 0}, "mean_difference": 0.12, "mean_absolute_difference_as_percent_of_the_mean_size": 23.1, "mean_absolute_difference_in_changes_between_members_as_percent_of_their_mean_size": 40.0}, "rev-vdW-DF2 against r²SCAN+rVV10": {"on_each_member's_sign": {"agree": 2, "disagree": 0}, "on_each_pair's_order": {"agree": 1, "disagree": 0}, "mean_difference": 0.09, "mean_absolute_difference_as_percent_of_the_mean_size": 17.3, "mean_absolute_difference_in_changes_between_members_as_percent_of_their_mean_size": 40.0}, "RPBE against r²SCAN+rVV10": {"on_each_member's_sign": {"agree": 2, "disagree": 0}, "on_each_pair's_order": {"agree": 1, "disagree": 0}, "mean_difference": 0.23, "mean_absolute_difference_as_percent_of_the_mean_size": 44.2, "mean_absolute_difference_in_changes_between_members_as_percent_of_their_mean_size": 100.0}}}, {"quantity": "the largest rise on the whole way from the reactants to the products, any desorption included, in eV", "methods_and_checks": ["Plane-wave PAW DFT on slabs in VASP 6.6.1, with no zero-point terms. A learned potential proposed the structures, r²SCAN+rVV10 converged them, and any other method is a single point on those. Where 17 saddles from the same search were set against experiments, mostly for small molecules on silicon and metals, r²SCAN+rVV10's energy from the gas was off by 0.38 eV on average (70% of their mean size), and too low in 16. Against seven measured activation energies of eliminations from silanes, halodisilanes and germanes in the gas, r²SCAN+rVV10 with zero-point terms was off by 0.18 eV on average (8%), and missed our mark on the changes between like reactions (0.28 eV off, or about 100% of their mean size). On those molecules ωB97M-V (7%) and CCSD(T) (5%) met our marks. The highest step of one atom's removal didn't predict the measured activation energies of eight whole etches of Si and SiO₂, and missed our mark. Three of those, all by halogens or their atoms, had a stage for which no path to a stable product was found, and the other five were off by 0.8 eV on average (about 80%). These checks, and any counts of repeated searches, are from calculations in our DFT code, another code. The quickest 26 of 28 steps that were searched afresh in both codes had the same sort of outcome, though in one a search found only a part of the path. Their r²SCAN+rVV10 barriers and other energies differed by a mean 0.018 eV (under 2%), and by at most 0.05 eV but for two reaction energies (0.13 and 0.28 eV), whose searches probably found different products. The other 2 weren't compared. RPBE has no dispersion term, so can put a state that dispersion binds, as it does a large adsorbed molecule, far too high. The methods' agreement is therefore also counted without it."], "members": [{"member": "H₂O", "note": "Its own record lists a doubt. The bond may stay as a dative one, so this is an addition across it. In its adsorbed complex a proton is shared or has passed to a base. It includes the relay's own desorption. In r²SCAN+rVV10 its surface after the step lies 0.28 eV above the lowest product found, so a better way to the gas may need up to that much less.", "r²SCAN+rVV10": 0.68, "HSE06-D3(BJ)": 0.78, "rev-vdW-DF2": 0.75, "RPBE": 0.95}, {"member": "none", "note": "Its own record lists a doubt. The bond may stay as a dative one, so this is an addition across it.", "r²SCAN+rVV10": 0.42, "HSE06-D3(BJ)": 0.5, "rev-vdW-DF2": 0.47, "RPBE": 0.55}], "agreement": {"margin": 0.03, "all methods but RPBE": {"on_each_member's_sign": {"agree": 2, "disagree": 0}, "on_each_pair's_order": {"agree": 1, "disagree": 0}}, "all methods": {"on_each_member's_sign": {"agree": 2, "disagree": 0}, "on_each_pair's_order": {"agree": 1, "disagree": 0}}, "HSE06-D3(BJ) against r²SCAN+rVV10": {"on_each_member's_sign": {"agree": 2, "disagree": 0}, "on_each_pair's_order": {"agree": 1, "disagree": 0}, "mean_difference": 0.09, "mean_absolute_difference_as_percent_of_the_mean_size": 16.4, "mean_absolute_difference_in_changes_between_members_as_percent_of_their_mean_size": 7.7}, "rev-vdW-DF2 against r²SCAN+rVV10": {"on_each_member's_sign": {"agree": 2, "disagree": 0}, "on_each_pair's_order": {"agree": 1, "disagree": 0}, "mean_difference": 0.06, "mean_absolute_difference_as_percent_of_the_mean_size": 10.9, "mean_absolute_difference_in_changes_between_members_as_percent_of_their_mean_size": 7.7}, "RPBE against r²SCAN+rVV10": {"on_each_member's_sign": {"agree": 2, "disagree": 0}, "on_each_pair's_order": {"agree": 1, "disagree": 0}, "mean_difference": 0.2, "mean_absolute_difference_as_percent_of_the_mean_size": 36.4, "mean_absolute_difference_in_changes_between_members_as_percent_of_their_mean_size": 53.8}}}, {"quantity": "the saddle's energy from the gas, in eV", "methods_and_checks": ["Plane-wave PAW DFT on slabs in VASP 6.6.1, with no zero-point terms. A learned potential proposed the structures, r²SCAN+rVV10 converged them, and any other method is a single point on those. Where 17 saddles from the same search were set against experiments, mostly for small molecules on silicon and metals, r²SCAN+rVV10's energy from the gas was off by 0.38 eV on average (70% of their mean size), and too low in 16. Against seven measured activation energies of eliminations from silanes, halodisilanes and germanes in the gas, r²SCAN+rVV10 with zero-point terms was off by 0.18 eV on average (8%), and missed our mark on the changes between like reactions (0.28 eV off, or about 100% of their mean size). On those molecules ωB97M-V (7%) and CCSD(T) (5%) met our marks. The highest step of one atom's removal didn't predict the measured activation energies of eight whole etches of Si and SiO₂, and missed our mark. Three of those, all by halogens or their atoms, had a stage for which no path to a stable product was found, and the other five were off by 0.8 eV on average (about 80%). These checks, and any counts of repeated searches, are from calculations in our DFT code, another code. The quickest 26 of 28 steps that were searched afresh in both codes had the same sort of outcome, though in one a search found only a part of the path. Their r²SCAN+rVV10 barriers and other energies differed by a mean 0.018 eV (under 2%), and by at most 0.05 eV but for two reaction energies (0.13 and 0.28 eV), whose searches probably found different products. The other 2 weren't compared. RPBE has no dispersion term, so can put a state that dispersion binds, as it does a large adsorbed molecule, far too high. The methods' agreement is therefore also counted without it."], "members": [{"member": "H₂O", "note": "Its own record lists a doubt. The bond may stay as a dative one, so this is an addition across it. In its adsorbed complex a proton is shared or has passed to a base.", "r²SCAN+rVV10": -0.92, "HSE06-D3(BJ)": -0.55, "rev-vdW-DF2": -0.67, "RPBE": 0.32}, {"member": "none", "note": "Its own record lists a doubt. The bond may stay as a dative one, so this is an addition across it.", "r²SCAN+rVV10": -0.45, "HSE06-D3(BJ)": -0.25, "rev-vdW-DF2": -0.34, "RPBE": 0.1}], "agreement": {"margin": 0.03, "all methods but RPBE": {"on_each_member's_sign": {"agree": 2, "disagree": 0}, "on_each_pair's_order": {"agree": 1, "disagree": 0}}, "all methods": {"on_each_member's_sign": {"agree": 0, "disagree": 2}, "on_each_pair's_order": {"agree": 0, "disagree": 1}}, "HSE06-D3(BJ) against r²SCAN+rVV10": {"on_each_member's_sign": {"agree": 2, "disagree": 0}, "on_each_pair's_order": {"agree": 1, "disagree": 0}, "mean_difference": 0.285, "mean_absolute_difference_as_percent_of_the_mean_size": 41.6, "mean_absolute_difference_in_changes_between_members_as_percent_of_their_mean_size": 36.2}, "rev-vdW-DF2 against r²SCAN+rVV10": {"on_each_member's_sign": {"agree": 2, "disagree": 0}, "on_each_pair's_order": {"agree": 1, "disagree": 0}, "mean_difference": 0.18, "mean_absolute_difference_as_percent_of_the_mean_size": 26.3, "mean_absolute_difference_in_changes_between_members_as_percent_of_their_mean_size": 29.8}, "RPBE against r²SCAN+rVV10": {"on_each_member's_sign": {"agree": 0, "disagree": 2}, "on_each_pair's_order": {"agree": 0, "disagree": 1}, "mean_difference": 0.895, "mean_absolute_difference_as_percent_of_the_mean_size": 130.7, "mean_absolute_difference_in_changes_between_members_as_percent_of_their_mean_size": 146.8}}}, {"quantity": "the adsorption energy, in eV", "methods_and_checks": ["Plane-wave PAW DFT on slabs in VASP 6.6.1, with no zero-point terms. A learned potential proposed the structures, r²SCAN+rVV10 converged them, and any other method is a single point on those. Where 17 saddles from the same search were set against experiments, mostly for small molecules on silicon and metals, r²SCAN+rVV10's energy from the gas was off by 0.38 eV on average (70% of their mean size), and too low in 16. Against seven measured activation energies of eliminations from silanes, halodisilanes and germanes in the gas, r²SCAN+rVV10 with zero-point terms was off by 0.18 eV on average (8%), and missed our mark on the changes between like reactions (0.28 eV off, or about 100% of their mean size). On those molecules ωB97M-V (7%) and CCSD(T) (5%) met our marks. The highest step of one atom's removal didn't predict the measured activation energies of eight whole etches of Si and SiO₂, and missed our mark. Three of those, all by halogens or their atoms, had a stage for which no path to a stable product was found, and the other five were off by 0.8 eV on average (about 80%). These checks, and any counts of repeated searches, are from calculations in our DFT code, another code. The quickest 26 of 28 steps that were searched afresh in both codes had the same sort of outcome, though in one a search found only a part of the path. Their r²SCAN+rVV10 barriers and other energies differed by a mean 0.018 eV (under 2%), and by at most 0.05 eV but for two reaction energies (0.13 and 0.28 eV), whose searches probably found different products. The other 2 weren't compared. RPBE has no dispersion term, so can put a state that dispersion binds, as it does a large adsorbed molecule, far too high. The methods' agreement is therefore also counted without it."], "members": [{"member": "H₂O", "note": "Its own record lists a doubt. The bond may stay as a dative one, so this is an addition across it. In its adsorbed complex a proton is shared or has passed to a base.", "r²SCAN+rVV10": -1.54, "HSE06-D3(BJ)": -1.34, "rev-vdW-DF2": -1.42, "RPBE": -0.63}, {"member": "none", "note": "Its own record lists a doubt. The bond may stay as a dative one, so this is an addition across it.", "r²SCAN+rVV10": -0.87, "HSE06-D3(BJ)": -0.75, "rev-vdW-DF2": -0.81, "RPBE": -0.45}], "agreement": {"margin": 0.03, "all methods but RPBE": {"on_each_member's_sign": {"agree": 2, "disagree": 0}, "on_each_pair's_order": {"agree": 1, "disagree": 0}}, "all methods": {"on_each_member's_sign": {"agree": 2, "disagree": 0}, "on_each_pair's_order": {"agree": 1, "disagree": 0}}, "HSE06-D3(BJ) against r²SCAN+rVV10": {"on_each_member's_sign": {"agree": 2, "disagree": 0}, "on_each_pair's_order": {"agree": 1, "disagree": 0}, "mean_difference": 0.16, "mean_absolute_difference_as_percent_of_the_mean_size": 13.3, "mean_absolute_difference_in_changes_between_members_as_percent_of_their_mean_size": 11.9}, "rev-vdW-DF2 against r²SCAN+rVV10": {"on_each_member's_sign": {"agree": 2, "disagree": 0}, "on_each_pair's_order": {"agree": 1, "disagree": 0}, "mean_difference": 0.09, "mean_absolute_difference_as_percent_of_the_mean_size": 7.5, "mean_absolute_difference_in_changes_between_members_as_percent_of_their_mean_size": 9.0}, "RPBE against r²SCAN+rVV10": {"on_each_member's_sign": {"agree": 2, "disagree": 0}, "on_each_pair's_order": {"agree": 1, "disagree": 0}, "mean_difference": 0.665, "mean_absolute_difference_as_percent_of_the_mean_size": 55.2, "mean_absolute_difference_in_changes_between_members_as_percent_of_their_mean_size": 73.1}}}, {"quantity": "the reaction energy, in eV", "methods_and_checks": ["Plane-wave PAW DFT on slabs in VASP 6.6.1, with no zero-point terms. A learned potential proposed the structures, r²SCAN+rVV10 converged them, and any other method is a single point on those. Where 17 saddles from the same search were set against experiments, mostly for small molecules on silicon and metals, r²SCAN+rVV10's energy from the gas was off by 0.38 eV on average (70% of their mean size), and too low in 16. Against seven measured activation energies of eliminations from silanes, halodisilanes and germanes in the gas, r²SCAN+rVV10 with zero-point terms was off by 0.18 eV on average (8%), and missed our mark on the changes between like reactions (0.28 eV off, or about 100% of their mean size). On those molecules ωB97M-V (7%) and CCSD(T) (5%) met our marks. The highest step of one atom's removal didn't predict the measured activation energies of eight whole etches of Si and SiO₂, and missed our mark. Three of those, all by halogens or their atoms, had a stage for which no path to a stable product was found, and the other five were off by 0.8 eV on average (about 80%). These checks, and any counts of repeated searches, are from calculations in our DFT code, another code. The quickest 26 of 28 steps that were searched afresh in both codes had the same sort of outcome, though in one a search found only a part of the path. Their r²SCAN+rVV10 barriers and other energies differed by a mean 0.018 eV (under 2%), and by at most 0.05 eV but for two reaction energies (0.13 and 0.28 eV), whose searches probably found different products. The other 2 weren't compared. RPBE has no dispersion term, so can put a state that dispersion binds, as it does a large adsorbed molecule, far too high. The methods' agreement is therefore also counted without it. A relay comes back unchanged, so it can't change this energy. Any differences here only show which forms of the surface and the product each case's search found."], "members": [{"member": "H₂O", "note": "Its own record lists a doubt. The bond may stay as a dative one, so this is an addition across it. In its adsorbed complex a proton is shared or has passed to a base. It's to the lowest product found, which is at another bond or site than the path. The path's own is -0.97 eV in r²SCAN+rVV10. The lowest product also has Sn85–N148 formed, and N79–Sn85 parted, which its energy includes. ", "r²SCAN+rVV10": -1.24, "HSE06-D3(BJ)": -1.04, "rev-vdW-DF2": -1.11, "RPBE": -1.05}, {"member": "none", "note": "Its own record lists a doubt. The bond may stay as a dative one, so this is an addition across it. It's to the lowest product found, which is at another bond or site than the path. The path's own is -0.97 eV in r²SCAN+rVV10. The lowest product also has Sn85–N148 formed, and N79–Sn85 parted, which its energy includes. ", "r²SCAN+rVV10": -1.24, "HSE06-D3(BJ)": -1.04, "rev-vdW-DF2": -1.11, "RPBE": -1.05}], "agreement": {"margin": 0.03, "all methods but RPBE": {"on_each_member's_sign": {"agree": 2, "disagree": 0}, "on_each_pair's_order": {"agree": 0, "disagree": 0, "too_close_to_tell": 1}}, "all methods": {"on_each_member's_sign": {"agree": 2, "disagree": 0}, "on_each_pair's_order": {"agree": 0, "disagree": 0, "too_close_to_tell": 1}}, "HSE06-D3(BJ) against r²SCAN+rVV10": {"on_each_member's_sign": {"agree": 2, "disagree": 0}, "on_each_pair's_order": {"agree": 0, "disagree": 0, "too_close_to_tell": 1}, "mean_difference": 0.2, "mean_absolute_difference_as_percent_of_the_mean_size": 16.1, "mean_absolute_difference_in_changes_between_members_as_percent_of_their_mean_size": null}, "rev-vdW-DF2 against r²SCAN+rVV10": {"on_each_member's_sign": {"agree": 2, "disagree": 0}, "on_each_pair's_order": {"agree": 0, "disagree": 0, "too_close_to_tell": 1}, "mean_difference": 0.13, "mean_absolute_difference_as_percent_of_the_mean_size": 10.5, "mean_absolute_difference_in_changes_between_members_as_percent_of_their_mean_size": null}, "RPBE against r²SCAN+rVV10": {"on_each_member's_sign": {"agree": 2, "disagree": 0}, "on_each_pair's_order": {"agree": 0, "disagree": 0, "too_close_to_tell": 1}, "mean_difference": 0.19, "mean_absolute_difference_as_percent_of_the_mean_size": 15.3, "mean_absolute_difference_in_changes_between_members_as_percent_of_their_mean_size": null}}}]}